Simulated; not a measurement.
{"formula": "MoOCl2", "space_group": "C2/m", "property": "relaxed structure and ground state", "method": {"name": "r²SCAN", "program": "dft", "in_general": "The crystal is relaxed with density functional theory in a plane-wave PAW code, using r²SCAN, a meta-GGA functional, with spin. DFT starts from a learned potential's guess (PET-MAD or PET-OMat) where that lies near the starting structure, and from the starting structure too where the guess goes far. A few collinear magnetic orders are tried wherever a moment survives, and the relaxation keeps the starting symmetry unless such an order lowers it. All this is at 0 K, for perfectly ordered crystals, without zero-point energy, spin–orbit coupling, a Hubbard U or long-range dispersion forces.", "caveats": ["The ground state's runs didn't search the filling of the open d or f shell, so a state of lower energy, perhaps with a gap, may have been missed."]}, "values": {"volume_Å3_per_atom": 20.14, "density_g_per_cm3": 3.77, "formation_energy_eV_per_atom": -1.521, "cohesive_energy_eV_per_atom": 4.29, "band_gap_eV": 0.0, "magnetic_order": "antiferromagnetic", "net_spin_moment_μB_per_formula_unit": 0.0, "largest_atomic_spin_moment_μB": 0.59}, "structure": {"cell": {"a": 13.491, "b": 3.775, "c": 6.552, "beta": 105.07}, "sites": [["Mo", "4i", -0.0001, 0, 0.2138], ["O", "4i", 0.4998, 0, 0.2202], ["Cl", "4i", 0.1256, 0, 0.5669], ["Cl", "4i", 0.1488, 0, 0.0802]], "relaxed_in": "r²SCAN", "starting_structure": "a calculated one from the Open Quantum Materials Database", "before_relaxation": {"space_group": "C2/m", "cell": {"a": 13.663, "b": 3.795, "c": 6.541, "beta": 105.26}, "sites": [["Mo", "4i", 0, 0, 0.2125], ["O", "4i", 0.4999, 0, 0.2186], ["Cl", "4i", 0.1245, 0, 0.5682], ["Cl", "4i", 0.1484, 0, 0.0819]]}}, "notes_on_the_results": {"notes": ["Relaxed MoOCl₂: space group C2/m, 8 atoms in the primitive cell, 20.14 Å³ per atom, 3.77 g/cm³", "Neighbours: Mo has 2 O at 1.89 Å (177° apart), 4 Cl (2 at 2.39 and 2 at 2.49 Å) and 1 Mo at 2.80 Å [MoO₂Cl₄ octahedron, angles 82 to 108°]. O has 2 Mo at 1.89 Å (177° apart). Cl1 has 2 Mo at 2.49 Å (98° apart). Cl2 has 2 Mo at 2.39 Å (72° apart).", "The strongest bonds, judged by their lengths, form layers, and the shortest contact between those is Cl–Cl at 3.69 Å.", "Formation energy: −1.521 eV per atom, from bcc Mo (space group Im-3m), O₂ molecules and Cl₂ molecules.", "Magnetism: antiferromagnetic, with no net moment. Spins are opposed in all of the Mo–Mo pairs at 2.80 Å and in all at 3.75 Å. The spins form alternating (001) layers, 2.7 to 3.6 Å apart. The pairs that O bridges at over 140° are Mo–O–Mo at 3.77 Å (177°), all parallel. The moments within atomic spheres, whose radii are about 0.4 of each atom's shortest bond and so grow with it, are Mo ±0.59 μB.", "This is the lowest state found from 13 collinear starts. On the structure relaxed from parallel spins, rougher runs with fewer k-points give the states these energies in meV per Mo, by the share of Mo–Mo pairs that are opposed: all at 2.80 Å, 1/3 at 3.75 Å and none at 6.85 Å (0.2 μB on Mo), −6.5; all at 2.80 Å, none at 3.75 Å and all at 6.85 Å (0.2 μB on Mo), −2.8; all at 2.80 Å, none at 3.75 Å and none at 6.85 Å (0.2 μB on Mo), −2.6; parallel (0.2 μB on Mo), 0; this order (all at 2.80 Å, 1/3 at 3.75 Å and all at 6.85 Å), +10.5. With each relaxed and with the full k-points, this state lies 7.2 meV per Mo below parallel spins. The list leaves out further states, from +7.7 up.", "Band gap (r²SCAN): none, so it is a metal. The density of states at the Fermi level, averaged over about 0.1 eV, is 0.17 per eV per atom."]}, "run_times": {"this_calculation": ["The learned potential PET-MAD, first guess at the structure, which DFT may not use (8 atoms): 11 s on 4 vCPUs (AMD EPYC).", "r²SCAN single point, 5 runs (8 atoms): from 7 s (135 k-points, light settings) to 33 s (135 k-points, spin-polarised, light settings) on 4 vCPUs (Intel Xeon), summing to 1.7 min.", "r²SCAN single point, 10 runs (16 atoms, 64 k-points, spin-polarised, light settings): 6 to 52 s each on 16 vCPUs, summing to 3.6 min.", "r²SCAN relaxation, 13 runs: from 46 s (16 atoms, 294 k-points, spin-polarised, 3 steps) to 5.5 min (8 atoms, 588 k-points, spin-polarised, 7 steps) on 16 vCPUs, summing to 32 min.", "r²SCAN single point with band energies, 2 runs (8 atoms, 588 k-points, bands at 348 k-points, spin-polarised): 56 to 72 s each on 16 vCPUs (AMD EPYC).", "Together these used 10 vCPU-hours."]}}